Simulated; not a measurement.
{"formula": "CsY(BH4)4", "space_group": "I4_1/a", "property": "band gap", "method": {"name": "HSE06, without phonons or spin–orbit coupling, but for the values that name the coupling", "program": "dft"}, "notes": ["HSE06's band edges were sought on its k-mesh, at points where the ground state's bands lie at or near their edges, and where its own levels pointed to a narrower gap. So a place that symmetry doesn't fix is usually taken from those bands, and is only rough.", "Coordinates of k are in the reciprocal axes of the conventional cell."], "values": {"band_gap_eV": 7.4, "gap_type": "indirect, but nearly direct", "valence_top_at": "near k = (0.22, 0.08, 0)", "conduction_bottom_at": "zone-boundary point k = (0, 0, 1)", "least_direct_gap_eV": 7.42, "least_direct_gap_at": "zone-boundary point k = (0, 0, 1)", "band_gap_with_spin_orbit_eV": 7.4}, "structure": {"origin_choice": 2, "cell": {"a": 7.576, "c": 18.629}, "sites": [["Cs", "4a", 0, 0.25, 0.125], ["Y", "4b", 0, 0.25, 0.625], ["B", "16f", 0.1124, -0.0022, 0.6962], ["H", "16f", 0.0435, 0.4712, 0.7099], ["H", "16f", 0.1203, 0.4681, 0.369], ["H", "16f", 0.1271, 0.0801, 0.9805], ["H", "16f", 0.1151, 0.446, 0.543]], "relaxed_in": "r²SCAN", "starting_structure": "a calculated one from the Materials Project"}, "ground_state": {"method": "r²SCAN", "program": "dft", "energy_above_hull_meV_per_atom": 0, "band_gap_eV": 6.55, "magnetic_order": "none"}, "notes_on_the_results": {"notes": ["Spin–orbit coupling doesn't change the gap in r²SCAN on this structure, and so is taken not to change HSE06's."], "on_the_method": {"known_error": "In our tests on 19 crystals other than halides to which it gave over 6 eV, HSE06 missed the measured gap, mostly an edge of absorption, by 0.65 eV on average, and was usually too narrow."}}, "run_times": {"this_property": ["HSE06 single point with band energies (44 atoms, 9 k-points, bands at 5 k-points): 17 s on 16 vCPUs (AMD EPYC).", "r²SCAN+SOC single point with band energies (44 atoms, 3×3×3 k-mesh, with a search for the band edges over many further k-points): 18 s on 16 vCPUs (AMD EPYC).", "Together these used 9.3 vCPU-minutes.", "Of these, the runs added for a study of the band edges with spin–orbit coupling (methods run: r²SCAN+SOC) used 4.8 vCPU-minutes.", "A calculation may also rest on runs that weren't added for it."]}}